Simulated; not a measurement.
{"fragment": "MoO3", "formula": "MoO3", "face": "Mo(110)", "about": "Part of a network of reactions for the thermal atomic layer deposition of Mo on itself. The slab was cut from the crystal at rev-vdW-DF2's lattice (a = 3.149 Å), and is 6.7 Å thick, with its lowest 50% of atoms held. In rev-vdW-DF2's tests of this slab with Cl, CO and an adatom, a finer k-mesh than the energies' moved an energy of adsorption by up to 0.03 eV (1.5%), a wider cell (where the site was the same) by 0.02 eV (0.8%), and more held layers by 0.02 eV (0.9%), where the percentages are of those energies' mean size. ", "method": "Plane-wave PAW DFT. rev-vdW-DF2 made the structures and vibrations, from starts that learned potentials proposed, and r²SCAN+rVV10, optB88-vdW and RPBE are single points on those structures. optB88-vdW is close kin to rev-vdW-DF2, so their agreement shows little, and RPBE has no dispersion, so it binds large fragments too weakly. A star marks what is adsorbed. Each fragment is alone in its cell on a clean face, where a film that grows is crowded and rough. Energies are electronic, with no zero-point energy unless they say so. The slab is Mo64, with its lowest 32 atoms held, in a cell of 1.12 nm² by 22.5 Å, with a dipole correction. Its k-mesh is 2×2 shifted for structures and 3×3 for energies, which are extrapolated from a Gaussian smearing of 0.2 eV. Each energy had a search for lower electronic states. rev-vdW-DF2's also tested for a magnet, and the other methods have spin only where it found one. Free molecules and solids were relaxed in rev-vdW-DF2 too, in cells and meshes of their own, and each method has one cutoff for them and the slab. Atoms count as bonded within 1.22 times the sum of their covalent radii plus 0.1 Å, and hollows of different stacking aren't told apart. Wavenumbers are with the slab held still, so by the reduced mass the stretch of a bond to one of its atoms is too low, by up to about half where that atom is much the lighter.", "search": "The learned potential PET-MAD relaxed 56 starts, which were made by docking it at random sites. It then tried 32 changes to the lowest. Another learned potential relaxed 96 more starts. DFT relaxed 5 of the proposed structures.", "known_errors": ["Against 9 binding energies of H, O and small molecules on Ru, Rh and Ir, derived from measurements, the mean absolute error was 0.33 eV (29% of the mean size) in rev-vdW-DF2, 0.49 (43%) in r²SCAN+rVV10, 0.33 (29%) in optB88-vdW and 0.29 (25%) in RPBE. In rev-vdW-DF2, all of them were too strong. RPBE's error is mostly that of NH₃ and two alkanes, which it binds too weakly or not at all. In rev-vdW-DF2, 7 differences between them of over 0.2 eV (0.61 on average) were 25% off, and 100% had the right sign. So rev-vdW-DF2 missed our pass mark (0.2 eV and 25%, with differences under 50% off and 85% right in sign). Trends between faces are barely tested. No measured case had a halogen, a precursor or a large ligand, or was on Mo or a compound.", "In all 26 whole reactions that were checked against tabulated enthalpies (of metal halides, carbonyls and RuO₄), all four methods put the way from the gaseous precursor to the film too far uphill, by a mean 1.6 to 1.9 eV a molecule (47% to 57% of the mean size). Their spread doesn't show this error, and how it's shared among the steps is unknown.", "A random 75 early fragments were searched again, about three times as hard and from another seed. In rev-vdW-DF2 that found a state over 0.1 eV lower (3% of a mean formation energy) in 6 of them, by at most 0.8 eV. The larger ones among them had had about 50 to 65 starts on PET-MAD, where later ones have 112."], "first_starts_that_became_something_else_on_PET-MAD": {"MoO2* + O*": 1}, "adsorption_energy_eV": {"reaction": "MoO3(g) → MoO3*", "rev-vdW-DF2": -6.17, "r²SCAN+rVV10": -6.71, "optB88-vdW": -6.17, "RPBE": -4.48, "range": "2.23 eV, 38% of their mean size (0.54 eV without RPBE)", "signs": "agree"}, "formation_energy_eV": {"reaction": "Mo(solid) + 3 H2O(g) → MoO3* + 3 H2(g)", "rev-vdW-DF2": -3.11, "r²SCAN+rVV10": -3.2, "optB88-vdW": -3.44, "RPBE": -1.94, "range": "1.50 eV, 51% of their mean size (0.33 eV without RPBE)", "signs": "agree"}, "desorption": {"about": "Whole, by detailed balance with an ideal gas, assuming that every collision sticks with no barrier, on 15 sites a nm². It may react sooner. The adsorbate's atoms vibrate harmonically on a rigid slab, with imaginary modes and those under 50 cm⁻¹ raised to that, which understates the entropy of what is loosely bound.", "°C": [200, 300, 400], "rev-vdW-DF2_zero_point_change_on_adsorbing_eV": 0.0, "free_energy_of_adsorption_at_10_Pa_eV": {"rev-vdW-DF2": [-4.8, -4.52, -4.24], "r²SCAN+rVV10": [-5.34, -5.06, -4.79], "optB88-vdW": [-4.8, -4.52, -4.24], "RPBE": [-3.11, -2.83, -2.55]}, "log10_rate_constant_per_s": {"rev-vdW-DF2": [-47.3, -35.9, -28.0], "r²SCAN+rVV10": [-53.0, -40.7, -32.1], "optB88-vdW": [-47.3, -35.9, -28.0], "RPBE": [-29.3, -21.1, -15.4], "range": [23.7, 19.6, 16.7], "range_without_RPBE": [5.7, 4.8, 4.1]}}, "in_rev-vdW-DF2": {"bonded": "Mo to 4 Mo; O to 1 Mo; O to 3 Mo (×2)", "bonds_to_the_slab_Å": {"Mo1–Mo(s)": [2.5, 2.5, 2.77, 3.05], "O2–Mo(s)": [2.1], "O3–Mo(s)": [2.12, 2.13, 2.19], "O4–Mo(s)": [2.12, 2.13, 2.19]}, "own_bonds_Å": {"Mo1–O2": 1.81, "Mo1–O3": 2.19, "Mo1–O4": 2.19}, "bader_charge_e": -2.12, "bader_charges_e": {"Mo1": 1.09, "O2": -0.96, "O3": -1.13, "O4": -1.13}, "work_function_eV": {"clean": 4.84, "with_it": 4.68}, "d_band_centre_of_the_bonded_atoms_when_clean_eV": -0.21, "largest_move_of_a_slab_atom_Å": 0.25, "wavenumbers_cm-1": "114 123 171 207 290 298 323 332 355 434 437 704", "poses_and_their_eV_above_it_on_the_structures_mesh": [["Mo to 4 Mo; O to 1 Mo; O to 3 Mo (×2)", 0.0], ["Mo to 4 Mo; O to 3 Mo (×3)", 0.05], ["Mo to 4 Mo; O to 1 Mo; O to 3 Mo (×2)", 0.2], ["Mo to 4 Mo; O to 3 Mo (×2)", 0.25]], "structure_Å": "Mo1 0.00 0.00 1.88; O2 -1.45 1.02 2.26; O3 0.46 -2.09 1.40; O4 2.13 0.26 1.40; Mo(s) -0.92 -1.32 -0.03; Mo(s) -1.81 1.28 0.21; Mo(s) 2.05 -1.45 0.15; Mo(s) 0.94 1.30 -0.03; Mo(s) 0.15 -3.84 0.12; Mo(s) 3.67 1.14 0.12"}, "doubts": ["Some of these results are doubtful; see the notes after them."], "notes_on_the_results": {"doubts": ["In DFT 1 of its 5 starts didn't stay whole, and the lowest of those became MoO* + 2 O*, so this minimum may be a high and short-lived one, whose energy is no guide to how strongly the face binds it."]}, "run_times": ["a search for a fragment's poses with the learned potential PET-MAD (68 atoms): 155 s on 16 vCPUs (AMD EPYC).", "relaxations with a learned potential, and not DFT (68 atoms): 9 s on one shared H100.", "rev-vdW-DF2 relaxation of a slab, 6 runs (64 to 68 atoms): 29 to 105 s each on 16 vCPUs (AMD EPYC).", "rev-vdW-DF2 single point on a slab, with a search for lower electronic states, 4 runs (64 to 68 atoms): 19 to 242 s each on 16 vCPUs (AMD EPYC).", "r²SCAN+rVV10 single point on a slab, with a search for lower electronic states, 2 runs (64 to 68 atoms): 97 to 123 s each on 16 vCPUs (AMD EPYC).", "optB88-vdW single point on a slab, with a search for lower electronic states, 2 runs (64 to 68 atoms): 30 to 37 s each on 16 vCPUs (AMD EPYC).", "RPBE single point on a slab, with a search for lower electronic states, 2 runs (64 to 68 atoms): 31 to 32 s each on 16 vCPUs (AMD EPYC).", "rev-vdW-DF2 force constants of an adsorbate by finite differences in the DFT code (68 atoms): 223 s on 16 vCPUs (AMD EPYC)."]}